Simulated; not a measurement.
{"formula": "Mo3Zn2N", "space_group": "P4_132", "property": "thermal expansion", "method": {"name": "the quasi-harmonic approximation to first order (Grüneisen's relation), by finite displacements in r²SCAN", "program": "The DFT code for the forces and stresses, with our own scripts for the phonons and their sums", "known_error": "In our test of r²SCAN on 24 metals, mostly elements, the mean coefficient near 300 K was typically 10% from the measured one, and nine in ten were within 27%."}, "notes": ["The phonons are frozen waves at one special wavevector, in a supercell of 48 atoms, with the crystal pulled and pushed by up to 0.8%.", "The modes and the stiffness are kept as at 0 K, so above 300 K a real crystal's coefficient usually rises further than these do.", "The full quasi-harmonic approximation, which lets the crystal soften as it swells, is no surer than the first order. Here the full approximation takes each frequency as a straight line in the strain. In our test on seven cubic crystals, a fifth to a third of its rise over the first-order value came from that simplification.", "In our test, a finer set of wavevectors typically moved the Grüneisen parameter of a group of modes by under 0.1, but by up to 0.4, and its mean frequency by up to 6%.", "The listed modes are at the volume of 0 K, and their Grüneisen parameters are for pressure from all sides. A single mode's is less sure than a group's, above all at a low frequency.", "Left out are defects, melting and other changes of phase, and any anharmonicity beyond the modes' shift with strain.", "A mean coefficient is over the directions, and at one temperature unless a range is named. The bulk moduli are Reuss's bound. Those at 0 and 300 K are the static lattice's at those temperatures' volumes, so they have only the softening that comes from swelling. The modes are grouped by frequency, and their Grüneisen parameters are weighted by heat capacity. Those, the thermal pressures and any compliances are at the volume of 0 K with zero-point motion, and the mean coefficient is the thermal pressure over three times the modulus there."], "values": {"mean_linear_expansion_at_300_K_1e-6_per_K": 8.8, "mean_linear_expansion_by_temperature_1e-6_per_K": {"100 K": 5.3, "200 K": 7.8, "300 K": 8.8, "400 K": 9.2, "500 K": 9.5, "700 K": 9.7, "1000 K": 10.0, "1300 K": 10.1}, "mean_linear_expansion_from_300_to_1000_K_1e-6_per_K": 9.6, "fully_quasi_harmonic_expansion_at_300_K_1e-6_per_K": 9.2, "electrons_part_of_expansion_1e-6_per_K": 0.1, "mean_gruneisen_parameter_at_300_K": 2.17, "mean_frequency_by_third_of_the_modes_cm-1": {"lowest": 120, "middle": 186, "highest": 388}, "gruneisen_parameter_by_third_of_the_modes": {"lowest": 2.4, "middle": 2.0, "highest": 2.0}, "part_of_mean_expansion_by_third_of_the_modes_1e-6_per_K": {"lowest": 3.5, "middle": 2.9, "highest": 2.3}, "thermal_pressure_at_300_K_MPa_per_K": 6.2, "zero_point_swelling_percent_of_volume": 0.46, "volume_at_300_K_Å3_per_atom": 13.06, "density_at_300_K_g_per_cm3": 9.16, "static_bulk_modulus_GPa": 241, "bulk_modulus_at_0_K_GPa": 237, "bulk_modulus_at_300_K_GPa": 232, "heat_capacity_at_constant_pressure_at_300_K_J_per_K_mol_atoms": 22.8, "specific_heat_at_300_K_J_per_g_K": 0.316, "electrons_part_of_heat_capacity_J_per_K_mol_atoms": 0.4, "calculated_wavevectors": [{"at": "M", "modes_as_cm-1_and_gruneisen_parameter": [[70, 5.9], [70, 5.9], [92, 1.8], [92, 1.8], [93, 2.2], [93, 2.2], [105, 1.9], [105, 1.9], [108, 1.9], [108, 1.9], [122, 2.3], [122, 2.3], [125, 1.8], [125, 1.8], [130, 2.2], [130, 2.2], [136, 2.2], [136, 2.2], [147, 2.4], [147, 2.4], [150, 2.2], [150, 2.2], [157, 2.2], [157, 2.2], [157, 1.7], [157, 1.7], [160, 2.0], [160, 2.0], [168, 2.1], [168, 2.1], [169, 1.9], [169, 1.9], [180, 1.68], [180, 1.68], [184, 1.76], [184, 1.76], [189, 2.17], [189, 2.17], [194, 2.5], [194, 2.5], [200, 2.05], [200, 2.05], [201, 2.29], [201, 2.29], [213, 2.32], [213, 2.32], [222, 2.05], [222, 2.05], [224, 1.99], [224, 1.99], [225, 2.18], [225, 2.18], [228, 1.85], [228, 1.85], [231, 1.88], [231, 1.88], [235, 1.96], [235, 1.96], [246, 2.42], [246, 2.42], [490, 2.3], [490, 2.3], [513, 2.2], [513, 2.2], [550, 1.69], [550, 1.69], [553, 1.77], [553, 1.77], [580, 2.07], [580, 2.07], [588, 2.1], [588, 2.1]]}]}, "structure": {"cell": {"a": 6.771}, "sites": [["Mo", "12d", 0.125, 0.2061, 0.4561], ["Zn", "8c", 0.0699, 0.0699, 0.0699], ["N", "4a", 0.375, 0.375, 0.375]], "relaxed_in": "r²SCAN", "starting_structure": "a calculated one from the Alexandria database"}, "ground_state": {"method": "r²SCAN", "program": "dft", "energy_above_hull_meV_per_atom": 33, "magnetic_order": "none"}, "notes_on_the_results": {"notes": ["The wavevectors were chosen by the learned potentials PET-OMAD and PET-MAD, which give 11.9 and 9.6 × 10⁻⁶/K for the mean coefficient at 300 K, on structures that the potentials relaxed and DFT didn't. In our tests on smaller cells such a set typically missed a denser one's mean coefficient by 1%, and one time in ten by 4%.", "No mode at these wavevectors has a negative Grüneisen parameter.", "In DFT the crystal has no imaginary mode at the wavevectors that were calculated for these numbers, near the volume that zero-point motion gives it. The electrons are smeared by 0.25 eV, which can hide an instability that comes from states near the Fermi level. The crystal is stable throughout the zone in the learned potentials PET-OMAD, PET-MAD and PET-OMat, on structures that the potentials relaxed and DFT didn't.", "A separate calculation of its harmonic spectrum, by frozen waves, found no imaginary mode at its own wavevectors."]}, "run_times": {"this_property": ["The learned potential PET-OMAD, relaxation, and quasi-harmonic phonons in supercells (24-atom unit cell): 3.1 min on 4 vCPUs (AMD EPYC).", "The learned potential PET-MAD, relaxation, and quasi-harmonic phonons in supercells (24-atom unit cell): 4.7 min on 4 vCPUs (AMD EPYC).", "The learned potential PET-OMat, relaxation, and quasi-harmonic phonons in supercells (24-atom unit cell): 2.9 min on 4 vCPUs (AMD EPYC).", "r²SCAN single point, 10 runs (24 atoms, 128 k-points): 36 to 52 s each on 4 vCPUs (Intel Xeon), summing to 7.3 min.", "r²SCAN single point, 20 runs (48 atoms, 48 k-points): 33 s to 2.3 min each on 16 vCPUs, summing to 29 min.", "Together these used 8.8 vCPU-hours."]}}